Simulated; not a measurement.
{"material": "Cmcm VB(111) on Pnma HfSi(210)", "family": "joints between two conductors", "design": {"substrate": "HfSi", "film": "VB", "fit": 1}, "method": "One abrupt interface between two stoichiometric slabs in vacuum, at 0 K, with the film strained to the substrate. Indices are on the axes of each space group's standard setting. Each crystal was relaxed beforehand in r²SCAN+rVV10 in VASP. The learned potential PET-MAD ranked its faces and endings, and with D3 chose the arrangement, and but for magnetic metals and some other magnets set the film's thinning and inner displacements and each slab's far face, which DFT holds as they are. r²SCAN+rVV10 in our DFT code (PAW, 480 eV, dipole correction) relaxed up to 6 Å on each side of the interface, and the same atoms of each slab alone, for up to three pairs of endings. The values are those of the pair with the highest work of separation less the cost of its two cuts, which is the potential's less what the bare slabs gain in DFT.", "check_against_measurements": {"summary": "The works were compared with published values for 30 pairs. The 6 pairs of solid elements, whose values rest on estimated surface energies, were 0.27 J/m² off (root mean square), but the 24 of a metal on a carbide, nitride or boride, mostly measured as liquid drops and then raised by 28% (the median by which the solid metals' calculated surface energies exceed their liquids' measured surface tensions), were 1.3 J/m² too high on average, and their differences hardly beat predicting none (1.15 against 1.26 J/m²). The work functions of 41 faces, nearly all of elements, were 0.31 eV off, and 0.11 eV too low on average. Works between other compounds, and the distance, are unchecked. About a fifth of the library was added after this comparison: most of its magnets, ordered alloys and semimetals, every crystal of over 24 atoms, and those with Pr, Nd or a noble gas.", "properties": {"work of separation": {"bar": "missed, with an error in a change of 1.18 J/m², against a bar of 0.45 and 1.44 for predicting no change", "least_change_taken_as_resolved": "1.45 J/m²"}, "contact potential": {"bar": "missed, with an error in a change of 0.41 eV, against a bar of 0.30 and 0.82 for predicting no change", "least_change_taken_as_resolved": "0.45 eV"}}}, "warnings": ["Nothing tests how far the two crystals would react in time, or whether this interface could be grown. Other faces, endings or oxygen contents can give very different values."], "substrate": {"formula": "HfSi", "space_group": "Pnma", "lattice_lengths_A": [6.853, 3.761, 5.218], "face": "(210)", "cells_in_the_ending": 1, "outer_planes_before_relaxing": "Hf₂Si₂, Hf₂Si₂ at 0.8 Å, Hf₂Si₂ at 2.6 Å", "on_the_relaxed_bare_face": "each element's outermost atom lies at a depth of 0.0 Å for Si and 0.4 Å for Hf", "bare_work_function_eV": 4.21}, "film": {"formula": "VB", "space_group": "Cmcm", "lattice_lengths_A": [3.031, 7.999, 2.955], "face": "(111)", "cells_in_the_ending": 1, "outer_planes_before_relaxing": "VB, VB at 0.7 Å, VB at 2.1 Å, VB at 2.7 Å", "on_the_relaxed_bare_face": "each element's outermost atom lies at a depth of 0.0 Å for B and 0.2 Å for V", "note": "The lattice lengths are the unstrained crystal's, and the bare levels the strained film's.", "bare_work_function_eV": 4.73}, "fit": "6 cells of VB(111) on 2 of HfSi(210), with [11-2] along [001], in 106.2 Å² and 224 atoms; the film is strained by +1.1% and +0.0% in the plane and +0.1% along its normal", "values": {"work_of_separation_J_per_m2": 3.46, "shortest_distance_across_A": 2.06, "contact_potential_eV": 0.53}, "standard_errors": {}, "definitions": {"work_of_separation_J_per_m2": "The energy to part the interface into two relaxed slabs, with the film still strained.", "shortest_distance_across_A": "The shortest distance between an atom of the substrate and one of the film.", "contact_potential_eV": "The film's work function less the substrate's, on the bare faces that join."}, "search": ["the learned potential PET-MAD, with D3's dispersion, relaxed 32 placings, and has a work of separation of 4.02 J/m² for this one", "HfSi ends, before relaxing and in one cell of its face, in Hf₂Si₂, Hf₂Si₂ at 0.8 Å, Hf₂Si₂ at 2.6 Å", "VB ends, before relaxing and in one cell of its face, in VB, VB at 0.7 Å, VB at 2.1 Å, VB at 2.7 Å"], "other_endings": [], "bonding": "shortest distance across 2.06 Å (B–Si, the film's atom first); contacts within 1.17 times their covalent radii and 0.7 Å of both atoms' shortest: B–Si 5.6 per nm² at 2.06–2.22 Å, B–Hf 9.4 per nm² at 2.25–2.77 Å, V–Si 12.2 per nm² at 2.32–2.91 Å, V–Hf 9.4 per nm² at 2.57–3.18 Å", "structure": {"cell_A": [[5.218, 0.0, 0.0], [0.0, 20.351, 0.0], [0.0, 0.0, 38.4]], "symbols": "Si Si Hf Hf Hf Hf Si Si Si Si Hf Hf Hf Hf Si Si Si Si Hf Hf Hf Hf Si Si Si Si Hf Hf Hf Hf Si Si Si Si Hf Hf Hf Hf Si Si Si Si Hf Hf Hf Hf Si Si Si Si Hf Hf Hf Hf Si Si Si Si Hf Hf Hf Hf Si Si Si Si Hf Hf Hf Hf Si Si Si Si Hf Hf Hf Hf Si Si B V V B B V V B B V V B B V V B B V V B B V V B B V V B B V V B B V V B B V V B B V V B B V V B B V V B B V V B B V V B B V V B B V V B B V V B B V V B B V V B B V V B B V V B B V V B B V V B B V V B B V V B B V V B B V V B B V V B B V V B B V V B B V V B B V V B B V V B B V V B B V V B", "substrate_atoms": 80, "positions_from_the_learned_potential_A": [[1.86, 7.06, 7.42], [0.75, 1.98, 7.42], [0.63, 9.51, 7.83], [1.98, 4.42, 7.84], [4.55, 6.49, 8.3], [3.27, 1.4, 8.3], [3.29, 8.87, 8.16], [4.54, 3.78, 8.16], [1.93, 9.81, 10.09], [0.67, 4.72, 10.1], [0.64, 2.03, 10.22], [1.97, 7.12, 10.22], [4.58, 9.17, 10.74], [3.24, 4.08, 10.74], [3.33, 1.4, 10.94], [4.49, 6.49, 10.94], [1.88, 2.33, 12.61], [0.73, 7.42, 12.61], [0.65, 4.73, 12.77], [1.95, 9.82, 12.77], [4.56, 1.72, 13.28], [3.26, 6.81, 13.28], [3.34, 4.12, 13.44], [4.49, 9.21, 13.44], [1.94, 5.06, 15.13], [0.71, 20.31, 15.23], [0.72, 7.49, 15.28], [1.98, 2.37, 15.37], [4.63, 4.44, 15.67], [3.33, 9.54, 15.85], [3.38, 6.83, 15.91], [4.58, 1.75, 15.96], [2.16, 7.81, 17.66], [0.92, 2.76, 18.38], [0.73, 0.12, 18.09], [1.95, 5.15, 17.81], [4.8, 7.24, 18.17], [3.53, 2.29, 18.28], [3.64, 9.7, 18.73], [4.54, 4.69, 18.16], [1.86, 17.24, 7.42], [0.75, 12.15, 7.42], [0.63, 19.69, 7.83], [1.98, 14.6, 7.84], [4.55, 16.66, 8.3], [3.27, 11.57, 8.3], [3.29, 19.04, 8.16], [4.54, 13.95, 8.16], [1.93, 19.98, 10.09], [0.67, 14.9, 10.1], [0.64, 12.2, 10.22], [1.97, 17.29, 10.22], [4.58, 19.35, 10.74], [3.24, 14.26, 10.74], [3.33, 11.57, 10.94], [4.49, 16.66, 10.94], [1.88, 12.51, 12.61], [0.73, 17.6, 12.61], [0.65, 14.91, 12.77], [1.95, 19.99, 12.77], [4.56, 11.9, 13.28], [3.26, 16.98, 13.28], [3.34, 14.29, 13.44], [4.49, 19.38, 13.44], [1.85, 15.25, 15.1], [0.76, 10.16, 15.1], [0.59, 17.65, 15.38], [1.97, 12.56, 15.31], [4.52, 14.61, 15.8], [3.24, 19.71, 15.88], [3.21, 17.02, 15.93], [4.56, 11.91, 15.96], [1.53, 17.97, 18.22], [0.62, 12.84, 17.78], [0.86, 10.13, 17.78], [1.76, 15.31, 17.74], [4.12, 17.21, 18.32], [3.18, 12.28, 18.21], [3.34, 19.86, 18.51], [4.37, 14.66, 18.46], [1.66, 10.26, 30.98], [3.39, 8.95, 30.77], [0.75, 8.21, 30.4], [2.6, 6.93, 30.39], [2.49, 8.15, 28.99], [1.71, 10.26, 28.8], [1.66, 6.13, 28.42], [0.88, 8.23, 28.23], [0.79, 9.48, 26.95], [2.61, 8.18, 26.77], [5.17, 7.46, 26.37], [1.77, 6.15, 26.2], [1.7, 7.41, 24.91], [0.9, 9.5, 24.74], [3.47, 8.78, 24.33], [0.08, 7.49, 24.17], [5.2, 8.74, 22.87], [1.8, 7.44, 22.7], [1.76, 10.1, 22.27], [3.57, 8.8, 22.11], [0.87, 6.66, 20.78], [0.07, 8.8, 20.65], [2.59, 8.01, 20.22], [1.9, 10.18, 20.04], [1.66, 3.47, 30.98], [3.39, 2.16, 30.77], [0.75, 1.43, 30.4], [2.6, 0.14, 30.39], [2.49, 1.36, 28.99], [1.71, 3.47, 28.8], [1.66, 19.7, 28.42], [0.88, 1.45, 28.23], [0.79, 2.69, 26.95], [2.61, 1.4, 26.77], [5.17, 0.68, 26.37], [1.77, 19.72, 26.2], [1.7, 0.62, 24.91], [0.91, 2.72, 24.74], [3.47, 2.0, 24.33], [0.07, 0.7, 24.17], [5.21, 1.95, 22.89], [1.8, 0.64, 22.7], [1.77, 3.33, 22.29], [3.59, 2.04, 22.14], [0.84, 20.26, 20.77], [0.11, 1.99, 20.71], [2.57, 1.22, 20.42], [1.92, 3.38, 20.05], [4.26, 6.86, 30.98], [0.78, 5.55, 30.77], [3.36, 4.82, 30.4], [5.21, 3.54, 30.39], [5.1, 4.76, 28.99], [4.32, 6.87, 28.8], [4.27, 2.74, 28.42], [3.48, 4.84, 28.23], [3.4, 6.09, 26.95], [0.0, 4.79, 26.77], [2.57, 4.07, 26.37], [4.38, 2.76, 26.2], [4.31, 4.01, 24.91], [3.52, 6.11, 24.75], [0.87, 5.39, 24.33], [2.68, 4.09, 24.16], [2.61, 5.34, 22.87], [4.42, 4.04, 22.7], [4.37, 6.71, 22.35], [0.99, 5.43, 22.13], [3.5, 3.23, 20.79], [2.74, 5.37, 20.68], [0.1, 4.62, 20.33], [4.41, 6.75, 20.32], [1.66, 17.04, 30.98], [3.39, 15.73, 30.77], [0.75, 15.0, 30.4], [2.6, 13.71, 30.39], [2.49, 14.93, 28.99], [1.71, 17.04, 28.8], [1.66, 12.92, 28.42], [0.88, 15.02, 28.23], [0.79, 16.26, 26.95], [2.61, 14.96, 26.77], [5.17, 14.24, 26.37], [1.77, 12.94, 26.2], [1.7, 14.19, 24.91], [0.91, 16.29, 24.73], [3.47, 15.57, 24.32], [0.07, 14.27, 24.16], [0.0, 15.52, 22.86], [1.81, 14.22, 22.71], [1.79, 16.88, 22.24], [3.61, 15.6, 22.09], [0.88, 13.42, 20.82], [0.15, 15.54, 20.63], [2.71, 14.78, 20.3], [1.93, 16.82, 19.93], [4.26, 0.08, 30.98], [0.78, 19.12, 30.77], [3.36, 18.39, 30.4], [5.21, 17.1, 30.39], [5.1, 18.32, 28.99], [4.32, 0.08, 28.8], [4.27, 16.31, 28.42], [3.48, 18.41, 28.23], [3.4, 19.65, 26.95], [0.0, 18.36, 26.77], [2.57, 17.63, 26.37], [4.38, 16.33, 26.2], [4.31, 17.58, 24.91], [3.51, 19.67, 24.74], [0.86, 18.95, 24.32], [2.68, 17.65, 24.14], [2.6, 18.91, 22.86], [4.42, 17.61, 22.68], [4.37, 20.28, 22.31], [0.97, 18.99, 22.13], [3.53, 16.84, 20.76], [2.65, 18.91, 20.64], [0.08, 18.29, 20.34], [4.44, 0.03, 20.14], [4.26, 13.65, 30.98], [0.78, 12.34, 30.77], [3.36, 11.6, 30.4], [5.21, 10.32, 30.39], [5.1, 11.54, 28.99], [4.32, 13.65, 28.8], [4.27, 9.53, 28.42], [3.48, 11.62, 28.23], [3.4, 12.87, 26.95], [0.0, 11.57, 26.77], [2.57, 10.85, 26.37], [4.38, 9.55, 26.2], [4.31, 10.8, 24.91], [3.52, 12.9, 24.75], [0.86, 12.17, 24.34], [2.68, 10.86, 24.16], [2.59, 12.13, 22.92], [4.42, 10.82, 22.71], [4.38, 13.49, 22.3], [0.96, 12.2, 22.14], [3.48, 10.06, 20.86], [2.72, 12.18, 20.84], [0.09, 11.43, 20.23], [4.47, 13.43, 20.12]], "relaxed_positions_A": [[1.86, 7.06, 7.42], [0.75, 1.98, 7.42], [0.63, 9.51, 7.83], [1.98, 4.42, 7.84], [4.55, 6.49, 8.3], [3.27, 1.4, 8.3], [3.29, 8.87, 8.16], [4.54, 3.78, 8.16], [1.93, 9.81, 10.09], [0.67, 4.72, 10.1], [0.64, 2.03, 10.22], [1.97, 7.12, 10.22], [4.58, 9.17, 10.74], [3.24, 4.08, 10.74], [3.33, 1.4, 10.94], [4.49, 6.49, 10.94], [1.88, 2.33, 12.61], [0.73, 7.42, 12.61], [0.65, 4.73, 12.77], [1.95, 9.82, 12.77], [4.56, 1.72, 13.28], [3.26, 6.81, 13.28], [3.34, 4.12, 13.44], [4.49, 9.21, 13.44], [1.91, 5.08, 15.15], [0.72, 20.34, 15.24], [0.71, 7.51, 15.28], [1.97, 2.4, 15.36], [4.61, 4.47, 15.71], [3.33, 9.57, 15.86], [3.36, 6.87, 15.93], [4.56, 1.79, 15.96], [2.12, 7.87, 17.72], [0.9, 2.81, 18.37], [0.71, 0.17, 18.11], [1.91, 5.21, 17.82], [4.76, 7.24, 18.18], [3.49, 2.29, 18.28], [3.65, 9.71, 18.75], [4.48, 4.71, 18.22], [1.86, 17.24, 7.42], [0.75, 12.15, 7.42], [0.63, 19.69, 7.83], [1.98, 14.6, 7.84], [4.55, 16.66, 8.3], [3.27, 11.57, 8.3], [3.29, 19.04, 8.16], [4.54, 13.95, 8.16], [1.93, 19.98, 10.09], [0.67, 14.9, 10.1], [0.64, 12.2, 10.22], [1.97, 17.29, 10.22], [4.58, 19.35, 10.74], [3.24, 14.26, 10.74], [3.33, 11.57, 10.94], [4.49, 16.66, 10.94], [1.88, 12.51, 12.61], [0.73, 17.6, 12.61], [0.65, 14.91, 12.77], [1.95, 19.99, 12.77], [4.56, 11.9, 13.28], [3.26, 16.98, 13.28], [3.34, 14.29, 13.44], [4.49, 19.38, 13.44], [1.83, 15.27, 15.11], [0.77, 10.18, 15.11], [0.61, 17.68, 15.38], [1.96, 12.59, 15.3], [4.51, 14.64, 15.8], [3.26, 19.74, 15.86], [3.23, 17.05, 15.94], [4.54, 11.95, 15.98], [1.54, 18.02, 18.25], [0.63, 12.89, 17.82], [0.84, 10.2, 17.79], [1.76, 15.36, 17.74], [4.12, 17.25, 18.37], [3.17, 12.31, 18.23], [3.31, 19.89, 18.52], [4.37, 14.69, 18.48], [1.67, 10.29, 31.03], [3.41, 8.98, 30.82], [0.76, 8.25, 30.45], [2.61, 6.96, 30.44], [2.51, 8.18, 29.04], [1.73, 10.29, 28.85], [1.68, 6.17, 28.47], [0.89, 8.26, 28.28], [0.81, 9.51, 27.0], [2.63, 8.21, 26.82], [5.19, 7.49, 26.42], [1.79, 6.19, 26.24], [1.72, 7.44, 24.96], [0.92, 9.53, 24.78], [3.49, 8.81, 24.37], [0.1, 7.52, 24.21], [5.23, 8.76, 22.91], [1.83, 7.46, 22.73], [1.79, 10.13, 22.31], [3.6, 8.83, 22.16], [0.91, 6.68, 20.76], [0.11, 8.83, 20.69], [2.64, 8.06, 20.29], [1.93, 10.22, 20.06], [1.67, 3.51, 31.03], [3.41, 2.19, 30.82], [0.76, 1.46, 30.45], [2.61, 0.18, 30.44], [2.51, 1.4, 29.04], [1.73, 3.51, 28.85], [1.68, 19.73, 28.47], [0.89, 1.48, 28.28], [0.81, 2.73, 27.0], [2.63, 1.43, 26.82], [5.19, 0.71, 26.42], [1.79, 19.76, 26.24], [1.72, 0.66, 24.96], [0.93, 2.75, 24.78], [3.49, 2.02, 24.38], [0.09, 0.73, 24.21], [5.23, 1.98, 22.93], [1.82, 0.67, 22.73], [1.79, 3.35, 22.32], [3.61, 2.06, 22.18], [0.85, 20.27, 20.79], [0.12, 2.01, 20.74], [2.59, 1.22, 20.45], [1.93, 3.37, 20.08], [4.28, 6.9, 31.03], [0.8, 5.59, 30.82], [3.37, 4.85, 30.45], [5.22, 3.57, 30.44], [5.12, 4.79, 29.04], [4.34, 6.9, 28.85], [4.29, 2.78, 28.47], [3.5, 4.87, 28.28], [3.42, 6.12, 27.0], [0.02, 4.82, 26.82], [2.58, 4.1, 26.42], [4.4, 2.8, 26.24], [4.32, 4.05, 24.96], [3.53, 6.14, 24.78], [0.88, 5.41, 24.38], [2.7, 4.12, 24.2], [2.64, 5.37, 22.9], [4.45, 4.07, 22.74], [4.41, 6.74, 22.38], [1.03, 5.46, 22.15], [3.52, 3.24, 20.8], [2.8, 5.39, 20.68], [0.13, 4.65, 20.37], [4.44, 6.78, 20.36], [1.67, 17.07, 31.03], [3.41, 15.76, 30.82], [0.76, 15.03, 30.45], [2.61, 13.74, 30.44], [2.51, 14.97, 29.04], [1.73, 17.07, 28.85], [1.68, 12.95, 28.47], [0.89, 15.05, 28.28], [0.81, 16.3, 27.0], [2.63, 15.0, 26.82], [5.19, 14.28, 26.42], [1.79, 12.97, 26.24], [1.72, 14.22, 24.96], [0.92, 16.32, 24.77], [3.49, 15.59, 24.37], [0.09, 14.3, 24.21], [0.01, 15.54, 22.9], [1.82, 14.25, 22.75], [1.8, 16.89, 22.3], [3.62, 15.62, 22.14], [0.92, 13.44, 20.84], [0.15, 15.54, 20.67], [2.71, 14.8, 20.33], [1.92, 16.84, 19.99], [4.28, 0.11, 31.03], [0.8, 19.15, 30.82], [3.37, 18.42, 30.45], [5.22, 17.14, 30.44], [5.12, 18.36, 29.04], [4.34, 0.12, 28.85], [4.29, 16.34, 28.47], [3.5, 18.44, 28.28], [3.42, 19.69, 27.0], [0.02, 18.39, 26.82], [2.58, 17.67, 26.42], [4.4, 16.36, 26.24], [4.32, 17.62, 24.96], [3.53, 19.71, 24.78], [0.88, 18.98, 24.38], [2.7, 17.68, 24.19], [2.61, 18.93, 22.9], [4.43, 17.63, 22.73], [4.38, 20.31, 22.34], [0.99, 19.0, 22.17], [3.54, 16.85, 20.79], [2.66, 18.93, 20.67], [0.1, 18.28, 20.4], [4.45, 0.02, 20.16], [4.28, 13.68, 31.03], [0.8, 12.37, 30.82], [3.37, 11.64, 30.45], [5.22, 10.35, 30.44], [5.12, 11.57, 29.04], [4.34, 13.68, 28.85], [4.29, 9.56, 28.47], [3.5, 11.66, 28.28], [3.42, 12.9, 27.0], [0.02, 11.6, 26.82], [2.58, 10.88, 26.42], [4.4, 9.58, 26.24], [4.32, 10.83, 24.96], [3.53, 12.93, 24.79], [0.87, 12.19, 24.39], [2.7, 10.89, 24.21], [2.61, 12.15, 22.97], [4.44, 10.85, 22.76], [4.4, 13.51, 22.35], [0.98, 12.22, 22.19], [3.51, 10.09, 20.88], [2.75, 12.2, 20.88], [0.12, 11.45, 20.29], [4.47, 13.44, 20.16]], "largest_force_eV_per_A": 0.043}, "run_times": ["structure search with the learned potential PET-MAD and D3 (224 atoms): 292 s on 16 vCPUs (Intel Xeon).", "r²SCAN+rVV10 relaxation of a slab in our DFT code, 3 runs (80 to 224 atoms): 155 to 1,165 s each on 16 vCPUs (AMD EPYC).", "r²SCAN+rVV10 single point of a slab in our DFT code (224 atoms): 225 s on 60 vCPUs (Intel Xeon).", "r²SCAN+rVV10 single point of a slab in our DFT code, 2 runs (80 to 144 atoms): 90 to 136 s each on 16 vCPUs (AMD EPYC, Intel Xeon)."]}